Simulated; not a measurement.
{"material": "amorphous Si₀.₉Er₀.₁O₁.₆₇N₀.₁₉ on GaN", "family": "amorphous insulators on GaN and silicon carbide", "design": {"channel": "GaN", "host": "Si", "guest": "Er", "share": 0.1, "nitrogen": 0.1}, "what": "one periodic stack of amorphous Si₀.₉Er₀.₁O₁.₆₇N₀.₁₉ and GaN(0001), with two interfaces", "formula": "Er4Ga120H18N128O79Si38", "method": "Quenched from the melt with the learned potential PET-MAD, and partly relaxed in r²SCAN (our DFT code) with the channel's inner planes held. The barriers use this stack's line-up, HSE06 edges for the channel, and dielectric-dependent PBE0 edges for the vibrating glass. The channel is two mirrored halves, whose backs are capped with hydrogen and face each other across a gap.", "check_against_measurements": {"summary": "Barriers for holes were compared with 18 photoemission values from three groups, mostly of simple oxides on GaN. A change of insulator within one group's values was 0.63 eV off, against 1.03 eV for predicting no change, but among the metal oxides alone it was hardly better than predicting no change. Barriers for electrons failed the same check (1.6 eV off, no better than no change), and oxynitrides, the interface's own dipole and the other properties are unchecked.", "properties": {"barrier for holes": {"bar": "missed, with an error in a change of 0.63 eV, where 0.5 was allowed and predicting no change gives 1.03", "least_change_taken_as_resolved": "0.65 eV"}}, "failed": {"barrier for electrons": "an error in a change of 1.63 eV, against a bar of 0.50 and 1.60 for predicting no change"}}, "known_limit": "Against 12 measured cases on GaN and SiC, ten of this method's conduction edges were within about 0.8 eV, as often high as low. MgO's was about 3 eV too low, and that of an oxide of Al and Ti 1.5 eV too high. So a change in the barrier for electrons between insulators was no better than predicting none. Where our DFT code holds a lanthanide's 4f shell in the core, it uses pslibrary's PAW files with an added f projector. That projector was set by agreement with VASP, so a repeat in VASP isn't wholly independent.", "caveats": ["The learned potential treated Er as Y. DFT has Er with its 4f shell in the core, so the edges leave out any 4f levels.", "By our own rule, a cell is partly crystallised if its cations' strongest Bragg peak is over half a perfect crystal's. Glassy ones have 0.15 to 0.4 of it, and some lie between.", "The hybrid's gaps of these glasses can miss those of real films by about 2 eV either way. Silica's is 9.9 eV against a measured 8.9 (Afanas'ev and Stesmans, 2000), and MgO's barriers on GaN are 2.3 eV for holes and 0.1 for electrons, against a measured 1.2 and 2.8 (Supardan and colleagues, 2019)."], "against_photoemission": "This very pair wasn't compared. In the check's SiO₂ on GaN, the barrier for holes is within 0.1 eV of the median of 2 series of measurements (whose values span 1.2 eV). Nitrogen moves the valence edge, and this design may miss by another amount.", "quench_ps": 13.8, "partly_crystallised": false, "strongest_bragg_peak_of_the_cations": 0.22, "barriers_ev": {"electrons": 3.716, "holes": 0.874}, "r2scan_gap_at_one_k_point_ev": 0.831, "largest_force_left_ev_angstrom": 0.12, "structure_from_learned_potential": {"lattice_angstrom": [[9.567, 5.524, 0.0], [-9.567, 5.524, 0.0], [0.0, 0.0, 47.428]], "sites_fractional": [["Ga", 0.9993, 0.4895, 0.5952], ["Ga", 0.1675, 0.8353, 0.5917], ["Ga", 0.0047, 0.996, 0.5956], ["Ga", 0.1577, 0.3219, 0.5931], ["Ga", 0.3298, 0.6673, 0.5891], ["Ga", 0.3365, 0.1708, 0.5916], ["Ga", 0.5055, 0.5127, 0.5914], ["Ga", 0.6543, 0.819, 0.5929], ["Ga", 0.5088, 0.9921, 0.5872], ["Ga", 0.6651, 0.325, 0.5893], ["Ga", 0.8365, 0.6667, 0.589], ["Ga", 0.8268, 0.1572, 0.5903], ["N", 0.1596, 0.6629, 0.5798], ["N", 0.3389, 0.0, 0.5796], ["N", 0.1661, 0.1612, 0.5787], ["N", 0.3264, 0.4941, 0.5802], ["N", 0.4964, 0.8214, 0.5747], ["N", 0.5033, 0.3392, 0.5781], ["N", 0.6722, 0.6658, 0.5751], ["N", 0.8322, 0.9892, 0.5812], ["N", 0.6678, 0.1652, 0.5749], ["N", 0.8357, 0.4945, 0.5802], ["N", 0.005, 0.8342, 0.578], ["N", 0.9964, 0.3279, 0.5775], ["Ga", 0.1646, 0.6657, 0.5373], ["Ga", 0.3337, 0.0004, 0.5371], ["Ga", 0.1658, 0.1656, 0.5375], ["Ga", 0.3321, 0.4981, 0.5374], ["Ga", 0.5005, 0.8316, 0.535], ["Ga", 0.5005, 0.3346, 0.5368], ["Ga", 0.6669, 0.6667, 0.5356], ["Ga", 0.8336, 0.9975, 0.5383], ["Ga", 0.6678, 0.1673, 0.5351], ["Ga", 0.8344, 0.4992, 0.5375], ["Ga", 0.0008, 0.8346, 0.5369], ["Ga", 0.9998, 0.3332, 0.5371], ["N", 0.0, 0.5, 0.5233], ["N", 0.1667, 0.8333, 0.5233], ["N", 0.0, 0.0, 0.5233], ["N", 0.1667, 0.3333, 0.5233], ["N", 0.3333, 0.6667, 0.5233], ["N", 0.3333, 0.1667, 0.5233], ["N", 0.5, 0.5, 0.5233], ["N", 0.6667, 0.8333, 0.5233], ["N", 0.5, 0.0, 0.5233], ["N", 0.6667, 0.3333, 0.5233], ["N", 0.8333, 0.6667, 0.5233], ["N", 0.8333, 0.1667, 0.5233], ["Ga", 0.0, 0.5, 0.4821], ["Ga", 0.1667, 0.8333, 0.4821], ["Ga", 0.0, 0.0, 0.4821], ["Ga", 0.1667, 0.3333, 0.4821], ["Ga", 0.3333, 0.6667, 0.4821], ["Ga", 0.3333, 0.1667, 0.4821], ["Ga", 0.5, 0.5, 0.4821], ["Ga", 0.6667, 0.8333, 0.4821], ["Ga", 0.5, 0.0, 0.4821], ["Ga", 0.6667, 0.3333, 0.4821], ["Ga", 0.8333, 0.6667, 0.4821], ["Ga", 0.8333, 0.1667, 0.4821], ["N", 0.1667, 0.6667, 0.4686], ["N", 0.3333, 1.0, 0.4686], ["N", 0.1667, 0.1667, 0.4686], ["N", 0.3333, 0.5, 0.4686], ["N", 0.5, 0.8333, 0.4686], ["N", 0.5, 0.3333, 0.4686], ["N", 0.6667, 0.6667, 0.4686], ["N", 0.8333, 1.0, 0.4686], ["N", 0.6667, 0.1667, 0.4686], ["N", 0.8333, 0.5, 0.4686], ["N", 0.0, 0.8333, 0.4686], ["N", 1.0, 0.3333, 0.4686], ["Ga", 0.1667, 0.6667, 0.4273], ["Ga", 0.3333, 1.0, 0.4273], ["Ga", 0.1667, 0.1667, 0.4273], ["Ga", 0.3333, 0.5, 0.4273], ["Ga", 0.5, 0.8333, 0.4273], ["Ga", 0.5, 0.3333, 0.4273], ["Ga", 0.6667, 0.6667, 0.4273], ["Ga", 0.8333, 1.0, 0.4273], ["Ga", 0.6667, 0.1667, 0.4273], ["Ga", 0.8333, 0.5, 0.4273], ["Ga", 0.0, 0.8333, 0.4273], ["Ga", 1.0, 0.3333, 0.4273], ["N", 0.0, 0.5, 0.4138], ["N", 0.1667, 0.8333, 0.4138], ["N", 0.0, 0.0, 0.4138], ["N", 0.1667, 0.3333, 0.4138], ["N", 0.3333, 0.6667, 0.4138], ["N", 0.3333, 0.1667, 0.4138], ["N", 0.5, 0.5, 0.4138], ["N", 0.6667, 0.8333, 0.4138], ["N", 0.5, 0.0, 0.4138], ["N", 0.6667, 0.3333, 0.4138], ["N", 0.8333, 0.6667, 0.4138], ["N", 0.8333, 0.1667, 0.4138], ["Ga", 0.0, 0.5, 0.3725], ["Ga", 0.1667, 0.8333, 0.3725], ["Ga", 0.0, 0.0, 0.3725], ["Ga", 0.1667, 0.3333, 0.3725], ["Ga", 0.3333, 0.6667, 0.3725], ["Ga", 0.3333, 0.1667, 0.3725], ["Ga", 0.5, 0.5, 0.3725], ["Ga", 0.6667, 0.8333, 0.3725], ["Ga", 0.5, 0.0, 0.3725], ["Ga", 0.6667, 0.3333, 0.3725], ["Ga", 0.8333, 0.6667, 0.3725], ["Ga", 0.8333, 0.1667, 0.3725], ["N", 0.1667, 0.6667, 0.359], ["N", 0.3333, 1.0, 0.359], ["N", 0.1667, 0.1667, 0.359], ["N", 0.3333, 0.5, 0.359], ["N", 0.5, 0.8333, 0.359], ["N", 0.5, 0.3333, 0.359], ["N", 0.6667, 0.6667, 0.359], ["N", 0.8333, 1.0, 0.359], ["N", 0.6667, 0.1667, 0.359], ["N", 0.8333, 0.5, 0.359], ["N", 0.0, 0.8333, 0.359], ["N", 1.0, 0.3333, 0.359], ["H", 0.3333, 1.0, 0.3375], ["H", 0.1667, 0.1667, 0.3375], ["H", 0.3333, 0.5, 0.3375], ["H", 0.5, 0.8333, 0.3375], ["H", 0.6667, 0.6667, 0.3375], ["H", 0.6667, 0.1667, 0.3375], ["H", 0.8333, 0.5, 0.3375], ["H", 0.0, 0.8333, 0.3375], ["H", 1.0, 0.3333, 0.3375], ["Ga", 0.0078, 0.5063, 0.001], ["Ga", 0.1761, 0.8399, 0.993], ["Ga", 0.9993, 0.0036, 0.0028], ["Ga", 0.1705, 0.3378, 0.0001], ["Ga", 0.3366, 0.6697, 0.0036], ["Ga", 0.3365, 0.1708, 0.0014], ["Ga", 0.5088, 0.5046, 0.0018], ["Ga", 0.6656, 0.8369, 0.0019], ["Ga", 0.5032, 0.001, 0.0009], ["Ga", 0.6677, 0.3343, 0.0039], ["Ga", 0.8361, 0.6781, 0.9972], ["Ga", 0.836, 0.1722, 0.0012], ["N", 0.1714, 0.677, 0.0135], ["N", 0.3349, 0.002, 0.0123], ["N", 0.1688, 0.1714, 0.0134], ["N", 0.3385, 0.5021, 0.0137], ["N", 0.5006, 0.8346, 0.0153], ["N", 0.5029, 0.3351, 0.0158], ["N", 0.6719, 0.6726, 0.0144], ["N", 0.8315, 0.0054, 0.0154], ["N", 0.6675, 0.1674, 0.0145], ["N", 0.837, 0.5071, 0.0112], ["N", 0.0102, 0.838, 0.0116], ["N", 0.004, 0.3369, 0.0142], ["Ga", 0.1673, 0.6697, 0.0545], ["Ga", 0.3322, 0.9986, 0.0538], ["Ga", 0.1671, 0.1676, 0.0549], ["Ga", 0.334, 0.4998, 0.0551], ["Ga", 0.5007, 0.8336, 0.0558], ["Ga", 0.4998, 0.3332, 0.056], ["Ga", 0.6682, 0.6676, 0.055], ["Ga", 0.8327, 0.0007, 0.0556], ["Ga", 0.6665, 0.1657, 0.0555], ["Ga", 0.8346, 0.5025, 0.0542], ["Ga", 0.0026, 0.8331, 0.0535], ["Ga", 0.0006, 0.3335, 0.055], ["N", 0.0, 0.5, 0.0683], ["N", 0.1667, 0.8333, 0.0683], ["N", 0.0, 0.0, 0.0683], ["N", 0.1667, 0.3333, 0.0683], ["N", 0.3333, 0.6667, 0.0683], ["N", 0.3333, 0.1667, 0.0683], ["N", 0.5, 0.5, 0.0683], ["N", 0.6667, 0.8333, 0.0683], ["N", 0.5, 0.0, 0.0683], ["N", 0.6667, 0.3333, 0.0683], ["N", 0.8333, 0.6667, 0.0683], ["N", 0.8333, 0.1667, 0.0683], ["Ga", 0.0, 0.5, 0.1095], ["Ga", 0.1667, 0.8333, 0.1095], ["Ga", 0.0, 0.0, 0.1095], ["Ga", 0.1667, 0.3333, 0.1095], ["Ga", 0.3333, 0.6667, 0.1095], ["Ga", 0.3333, 0.1667, 0.1095], ["Ga", 0.5, 0.5, 0.1095], ["Ga", 0.6667, 0.8333, 0.1095], ["Ga", 0.5, 0.0, 0.1095], ["Ga", 0.6667, 0.3333, 0.1095], ["Ga", 0.8333, 0.6667, 0.1095], ["Ga", 0.8333, 0.1667, 0.1095], ["N", 0.1667, 0.6667, 0.123], ["N", 0.3333, 1.0, 0.123], ["N", 0.1667, 0.1667, 0.123], ["N", 0.3333, 0.5, 0.123], ["N", 0.5, 0.8333, 0.123], ["N", 0.5, 0.3333, 0.123], ["N", 0.6667, 0.6667, 0.123], ["N", 0.8333, 1.0, 0.123], ["N", 0.6667, 0.1667, 0.123], ["N", 0.8333, 0.5, 0.123], ["N", 0.0, 0.8333, 0.123], ["N", 1.0, 0.3333, 0.123], ["Ga", 0.1667, 0.6667, 0.1643], ["Ga", 0.3333, 1.0, 0.1643], ["Ga", 0.1667, 0.1667, 0.1643], ["Ga", 0.3333, 0.5, 0.1643], ["Ga", 0.5, 0.8333, 0.1643], ["Ga", 0.5, 0.3333, 0.1643], ["Ga", 0.6667, 0.6667, 0.1643], ["Ga", 0.8333, 1.0, 0.1643], ["Ga", 0.6667, 0.1667, 0.1643], ["Ga", 0.8333, 0.5, 0.1643], ["Ga", 0.0, 0.8333, 0.1643], ["Ga", 1.0, 0.3333, 0.1643], ["N", 0.0, 0.5, 0.1778], ["N", 0.1667, 0.8333, 0.1778], ["N", 0.0, 0.0, 0.1778], ["N", 0.1667, 0.3333, 0.1778], ["N", 0.3333, 0.6667, 0.1778], ["N", 0.3333, 0.1667, 0.1778], ["N", 0.5, 0.5, 0.1778], ["N", 0.6667, 0.8333, 0.1778], ["N", 0.5, 0.0, 0.1778], ["N", 0.6667, 0.3333, 0.1778], ["N", 0.8333, 0.6667, 0.1778], ["N", 0.8333, 0.1667, 0.1778], ["Ga", 0.0, 0.5, 0.219], ["Ga", 0.1667, 0.8333, 0.219], ["Ga", 0.0, 0.0, 0.219], ["Ga", 0.1667, 0.3333, 0.219], ["Ga", 0.3333, 0.6667, 0.219], ["Ga", 0.3333, 0.1667, 0.219], ["Ga", 0.5, 0.5, 0.219], ["Ga", 0.6667, 0.8333, 0.219], ["Ga", 0.5, 0.0, 0.219], ["Ga", 0.6667, 0.3333, 0.219], ["Ga", 0.8333, 0.6667, 0.219], ["Ga", 0.8333, 0.1667, 0.219], ["N", 0.1667, 0.6667, 0.2325], ["N", 0.3333, 1.0, 0.2325], ["N", 0.1667, 0.1667, 0.2325], ["N", 0.3333, 0.5, 0.2325], ["N", 0.5, 0.8333, 0.2325], ["N", 0.5, 0.3333, 0.2325], ["N", 0.6667, 0.6667, 0.2325], ["N", 0.8333, 1.0, 0.2325], ["N", 0.6667, 0.1667, 0.2325], ["N", 0.8333, 0.5, 0.2325], ["N", 0.0, 0.8333, 0.2325], ["N", 1.0, 0.3333, 0.2325], ["H", 0.3333, 1.0, 0.254], ["H", 0.1667, 0.1667, 0.254], ["H", 0.3333, 0.5, 0.254], ["H", 0.5, 0.8333, 0.254], ["H", 0.6667, 0.6667, 0.254], ["H", 0.6667, 0.1667, 0.254], ["H", 0.8333, 0.5, 0.254], ["H", 0.0, 0.8333, 0.254], ["H", 1.0, 0.3333, 0.254], ["O", 0.2502, 0.2373, 0.8989], ["O", 0.5937, 0.1751, 0.841], ["O", 0.1635, 0.8262, 0.8935], ["Si", 0.8695, 0.4557, 0.7253], ["Si", 0.1828, 0.5139, 0.9506], ["Si", 0.8751, 0.0681, 0.8565], ["Si", 0.1566, 0.5101, 0.8839], ["O", 0.5502, 0.4878, 0.9651], ["O", 0.3188, 0.5319, 0.66], ["O", 0.4352, 0.123, 0.7171], ["Si", 0.4688, 0.8437, 0.7863], ["Si", 0.2076, 0.9243, 0.9218], ["O", 0.0403, 0.7067, 0.7856], ["Er", 0.3552, 0.2892, 0.8102], ["O", 0.5969, 0.4601, 0.6344], ["O", 0.2633, 0.7584, 0.6764], ["O", 0.2066, 0.1952, 0.8434], ["Si", 0.3192, 0.8458, 0.6489], ["Si", 0.6809, 0.8104, 0.6854], ["N", 0.5591, 0.6675, 0.6237], ["O", 0.1592, 0.4924, 0.7672], ["O", 0.293, 0.4499, 0.8102], ["N", 0.5361, 0.8505, 0.7556], ["N", 0.9969, 0.1563, 0.8801], ["O", 0.3654, 0.0976, 0.8103], ["Si", 0.1756, 0.1872, 0.7516], ["O", 0.6366, 0.2986, 0.9621], ["O", 0.4558, 0.2588, 0.8686], ["O", 0.51, 0.3379, 0.9188], ["O", 0.1018, 0.267, 0.7376], ["O", 0.809, 0.9671, 0.6772], ["O", 0.2324, 0.6603, 0.8696], ["Si", 0.0312, 0.754, 0.7097], ["O", 0.1835, 0.8532, 0.6338], ["Er", 0.0519, 0.1298, 0.9268], ["Si", 0.622, 0.0944, 0.642], ["O", 0.4348, 0.831, 0.9165], ["O", 0.8475, 0.7384, 0.9605], ["O", 0.0984, 0.9736, 0.9277], ["O", 0.6775, 0.1119, 0.6741], ["N", 0.5716, 0.3988, 0.7827], ["O", 0.3586, 0.7435, 0.628], ["Si", 0.0154, 0.6194, 0.8151], ["Si", 0.763, 0.2895, 0.9442], ["O", 0.8371, 0.5137, 0.7542], ["Si", 0.4399, 0.6722, 0.6475], ["N", 0.232, 0.8487, 0.9521], ["O", 0.9431, 0.3648, 0.7335], ["O", 0.9517, 0.0144, 0.9662], ["Si", 0.8356, 0.3739, 0.8967], ["Si", 0.3764, 0.8311, 0.9473], ["Er", 0.6532, 0.9648, 0.9109], ["O", 0.9459, 0.7703, 0.7375], ["O", 0.0129, 0.4594, 0.6343], ["O", 0.7769, 0.08, 0.722], ["O", 0.8203, 0.1951, 0.6288], ["O", 0.6749, 0.8417, 0.9633], ["N", 0.6593, 0.7964, 0.7203], ["O", 0.5252, 0.3968, 0.7242], ["O", 0.9503, 0.2546, 0.6767], ["Si", 0.6783, 0.6293, 0.6409], ["Si", 0.7174, 0.9402, 0.7432], ["O", 0.739, 0.2084, 0.9123], ["O", 0.5082, 0.961, 0.9634], ["Si", 0.5071, 0.3384, 0.9524], ["N", 0.9916, 0.5872, 0.706], ["O", 0.5214, 0.2905, 0.6761], ["O", 0.3611, 0.2118, 0.9637], ["Si", 0.2078, 0.7915, 0.8632], ["O", 0.3521, 0.9222, 0.851], ["Si", 0.6066, 0.3179, 0.8535], ["Si", 0.2687, 0.0303, 0.7096], ["Si", 0.1055, 0.9259, 0.6561], ["Si", 0.5539, 0.2835, 0.7087], ["O", 0.8284, 0.6941, 0.6267], ["O", 0.0903, 0.2685, 0.6291], ["O", 0.3284, 0.6661, 0.9623], ["O", 0.9099, 0.068, 0.8241], ["O", 0.235, 0.0374, 0.676], ["O", 0.8462, 0.4404, 0.928], ["Si", 0.225, 0.5351, 0.7989], ["Si", 0.8242, 0.8659, 0.9516], ["O", 0.9542, 0.2468, 0.7836], ["Si", 0.4958, 0.4292, 0.7558], ["O", 0.0972, 0.1178, 0.7817], ["O", 0.3546, 0.0671, 0.9111], ["O", 0.5191, 0.9711, 0.8069], ["O", 0.6154, 0.2395, 0.629], ["Si", 0.4969, 0.6969, 0.7362], ["O", 0.6953, 0.6793, 0.6733], ["O", 0.0525, 0.5176, 0.9638], ["O", 0.7205, 0.9862, 0.8675], ["O", 0.9845, 0.426, 0.8827], ["O", 0.1933, 0.5227, 0.9172], ["O", 0.7864, 0.6614, 0.7884], ["O", 0.3538, 0.628, 0.7197], ["O", 0.0764, 0.732, 0.8412], ["Si", 0.5112, 0.2946, 0.6432], ["O", 0.4466, 0.0034, 0.6489], ["O", 0.1806, 0.3701, 0.9606], ["O", 0.2126, 0.4163, 0.8697], ["O", 0.611, 0.9828, 0.6182], ["O", 0.5011, 0.5786, 0.7562], ["O", 0.3303, 0.3043, 0.7622], ["O", 0.3428, 0.7051, 0.7976], ["Si", 0.3884, 0.2173, 0.8993], ["O", 0.0415, 0.9827, 0.6332], ["Si", 0.9353, 0.0902, 0.7893], ["Si", 0.4486, 0.0421, 0.8274], ["Si", 0.8093, 0.1083, 0.6885], ["O", 0.6119, 0.4403, 0.8336], ["O", 0.0996, 0.5346, 0.8173], ["Si", 0.706, 0.502, 0.803], ["Si", 0.0347, 0.3425, 0.7566], ["O", 0.8277, 0.2174, 0.9633], ["O", 0.7175, 0.3348, 0.7128], ["O", 0.828, 0.9282, 0.9202], ["O", 0.5405, 0.7932, 0.6697], ["O", 0.8479, 0.5033, 0.816], ["O", 0.195, 0.8677, 0.7186], ["O", 0.1874, 0.0915, 0.7281], ["Er", 0.1826, 0.5537, 0.6925], ["Si", 0.9051, 0.6746, 0.7657], ["N", 0.8136, 0.9648, 0.7709], ["Si", 0.9755, 0.3, 0.6425], ["Si", 0.1668, 0.2519, 0.8695], ["O", 0.7365, 0.3901, 0.875], ["O", 0.0032, 0.8139, 0.6796], ["O", 0.3614, 0.2156, 0.6291]]}, "structure_after_r2scan": {"lattice_angstrom": [[9.567, 5.524, 0.0], [-9.567, 5.524, 0.0], [0.0, 0.0, 47.428]], "sites_fractional": [["Ga", 0.9984, 0.4908, 0.5948], ["Ga", 0.1657, 0.8356, 0.5919], ["Ga", 0.0024, 0.9964, 0.5955], ["Ga", 0.1554, 0.3222, 0.5932], ["Ga", 0.3292, 0.6689, 0.5895], ["Ga", 0.3344, 0.1707, 0.591], ["Ga", 0.504, 0.512, 0.5919], ["Ga", 0.6528, 0.821, 0.593], ["Ga", 0.5071, 0.9935, 0.5875], ["Ga", 0.6634, 0.3267, 0.5893], ["Ga", 0.8342, 0.6669, 0.5892], ["Ga", 0.8245, 0.1584, 0.5907], ["N", 0.1592, 0.6641, 0.5796], ["N", 0.3371, 0.9999, 0.5793], ["N", 0.1638, 0.1617, 0.5785], ["N", 0.3253, 0.4951, 0.5804], ["N", 0.4952, 0.8232, 0.5748], ["N", 0.5018, 0.3391, 0.5776], ["N", 0.6699, 0.6661, 0.5753], ["N", 0.8308, 0.9908, 0.5811], ["N", 0.6661, 0.1668, 0.5749], ["N", 0.8344, 0.4956, 0.5799], ["N", 0.0032, 0.8343, 0.578], ["N", 0.9947, 0.3283, 0.5774], ["Ga", 0.1646, 0.6659, 0.5374], ["Ga", 0.3336, 0.0003, 0.5372], ["Ga", 0.1653, 0.1658, 0.5375], ["Ga", 0.3319, 0.4983, 0.5377], ["Ga", 0.5005, 0.8318, 0.5352], ["Ga", 0.5004, 0.3348, 0.5368], ["Ga", 0.6666, 0.6667, 0.5359], ["Ga", 0.8333, 0.9978, 0.5384], ["Ga", 0.6677, 0.1674, 0.5352], ["Ga", 0.8342, 0.4993, 0.5376], ["Ga", 0.0006, 0.8346, 0.5371], ["Ga", 0.9995, 0.3332, 0.5371], ["N", 0.0, 0.5, 0.5233], ["N", 0.1667, 0.8333, 0.5233], ["N", 0.0, 0.0, 0.5233], ["N", 0.1667, 0.3333, 0.5233], ["N", 0.3333, 0.6667, 0.5233], ["N", 0.3333, 0.1667, 0.5233], ["N", 0.5, 0.5, 0.5233], ["N", 0.6667, 0.8333, 0.5233], ["N", 0.5, 0.0, 0.5233], ["N", 0.6667, 0.3333, 0.5233], ["N", 0.8333, 0.6667, 0.5233], ["N", 0.8333, 0.1667, 0.5233], ["Ga", 0.0, 0.5, 0.4821], ["Ga", 0.1667, 0.8333, 0.4821], ["Ga", 0.0, 0.0, 0.4821], ["Ga", 0.1667, 0.3333, 0.4821], ["Ga", 0.3333, 0.6667, 0.4821], ["Ga", 0.3333, 0.1667, 0.4821], ["Ga", 0.5, 0.5, 0.4821], ["Ga", 0.6667, 0.8333, 0.4821], ["Ga", 0.5, 0.0, 0.4821], ["Ga", 0.6667, 0.3333, 0.4821], ["Ga", 0.8333, 0.6667, 0.4821], ["Ga", 0.8333, 0.1667, 0.4821], ["N", 0.1667, 0.6667, 0.4686], ["N", 0.3333, 1.0, 0.4686], ["N", 0.1667, 0.1667, 0.4686], ["N", 0.3333, 0.5, 0.4686], ["N", 0.5, 0.8333, 0.4686], ["N", 0.5, 0.3333, 0.4686], ["N", 0.6667, 0.6667, 0.4686], ["N", 0.8333, 1.0, 0.4686], ["N", 0.6667, 0.1667, 0.4686], ["N", 0.8333, 0.5, 0.4686], ["N", 0.0, 0.8333, 0.4686], ["N", 1.0, 0.3333, 0.4686], ["Ga", 0.1667, 0.6667, 0.4273], ["Ga", 0.3333, 1.0, 0.4273], ["Ga", 0.1667, 0.1667, 0.4273], ["Ga", 0.3333, 0.5, 0.4273], ["Ga", 0.5, 0.8333, 0.4273], ["Ga", 0.5, 0.3333, 0.4273], ["Ga", 0.6667, 0.6667, 0.4273], ["Ga", 0.8333, 1.0, 0.4273], ["Ga", 0.6667, 0.1667, 0.4273], ["Ga", 0.8333, 0.5, 0.4273], ["Ga", 0.0, 0.8333, 0.4273], ["Ga", 1.0, 0.3333, 0.4273], ["N", 0.0, 0.5, 0.4138], ["N", 0.1667, 0.8333, 0.4138], ["N", 0.0, 0.0, 0.4138], ["N", 0.1667, 0.3333, 0.4138], ["N", 0.3333, 0.6667, 0.4138], ["N", 0.3333, 0.1667, 0.4138], ["N", 0.5, 0.5, 0.4138], ["N", 0.6667, 0.8333, 0.4138], ["N", 0.5, 0.0, 0.4138], ["N", 0.6667, 0.3333, 0.4138], ["N", 0.8333, 0.6667, 0.4138], ["N", 0.8333, 0.1667, 0.4138], ["Ga", 0.0, 0.5, 0.3725], ["Ga", 0.1667, 0.8333, 0.3725], ["Ga", 0.0, 0.0, 0.3725], ["Ga", 0.1667, 0.3333, 0.3725], ["Ga", 0.3333, 0.6667, 0.3725], ["Ga", 0.3333, 0.1667, 0.3725], ["Ga", 0.5, 0.5, 0.3725], ["Ga", 0.6667, 0.8333, 0.3725], ["Ga", 0.5, 0.0, 0.3725], ["Ga", 0.6667, 0.3333, 0.3725], ["Ga", 0.8333, 0.6667, 0.3725], ["Ga", 0.8333, 0.1667, 0.3725], ["N", 0.1667, 0.6667, 0.359], ["N", 0.3333, 1.0, 0.359], ["N", 0.1667, 0.1667, 0.359], ["N", 0.3333, 0.5, 0.359], ["N", 0.5, 0.8333, 0.359], ["N", 0.5, 0.3333, 0.359], ["N", 0.6667, 0.6667, 0.359], ["N", 0.8333, 1.0, 0.359], ["N", 0.6667, 0.1667, 0.359], ["N", 0.8333, 0.5, 0.359], ["N", 0.0, 0.8333, 0.359], ["N", 1.0, 0.3333, 0.359], ["H", 0.3333, 1.0, 0.3375], ["H", 0.1667, 0.1667, 0.3375], ["H", 0.3333, 0.5, 0.3375], ["H", 0.5, 0.8333, 0.3375], ["H", 0.6667, 0.6667, 0.3375], ["H", 0.6667, 0.1667, 0.3375], ["H", 0.8333, 0.5, 0.3375], ["H", 0.0, 0.8333, 0.3375], ["H", 1.0, 0.3333, 0.3375], ["Ga", 0.0055, 0.5056, 0.0006], ["Ga", 0.1746, 0.8395, 0.9926], ["Ga", 0.9966, 0.0033, 0.0019], ["Ga", 0.1684, 0.3379, 0.9994], ["Ga", 0.335, 0.6693, 0.0027], ["Ga", 0.3338, 0.1696, 0.0015], ["Ga", 0.5072, 0.5041, 0.0015], ["Ga", 0.6633, 0.8358, 0.002], ["Ga", 0.5008, 0.0001, 0.0007], ["Ga", 0.6652, 0.3331, 0.0034], ["Ga", 0.834, 0.6779, 0.9968], ["Ga", 0.8339, 0.1717, 0.0007], ["N", 0.17, 0.6761, 0.0133], ["N", 0.3329, 0.0012, 0.0123], ["N", 0.1661, 0.1709, 0.0131], ["N", 0.337, 0.502, 0.0134], ["N", 0.4984, 0.8336, 0.0153], ["N", 0.5014, 0.3344, 0.0157], ["N", 0.6704, 0.6715, 0.0145], ["N", 0.8298, 0.005, 0.0152], ["N", 0.6657, 0.167, 0.0144], ["N", 0.8346, 0.5064, 0.011], ["N", 0.0084, 0.8383, 0.0112], ["N", 0.0021, 0.3363, 0.014], ["Ga", 0.1672, 0.6696, 0.0543], ["Ga", 0.3319, 0.9985, 0.0538], ["Ga", 0.1665, 0.1676, 0.0546], ["Ga", 0.3338, 0.4999, 0.0548], ["Ga", 0.5002, 0.8334, 0.0556], ["Ga", 0.4998, 0.3332, 0.0559], ["Ga", 0.668, 0.6674, 0.0549], ["Ga", 0.8326, 0.0008, 0.0554], ["Ga", 0.6663, 0.1657, 0.0553], ["Ga", 0.8342, 0.5024, 0.054], ["Ga", 0.0025, 0.8334, 0.0532], ["Ga", 0.0004, 0.3334, 0.0548], ["N", 0.0, 0.5, 0.0683], ["N", 0.1667, 0.8333, 0.0683], ["N", 0.0, 0.0, 0.0683], ["N", 0.1667, 0.3333, 0.0683], ["N", 0.3333, 0.6667, 0.0683], ["N", 0.3333, 0.1667, 0.0683], ["N", 0.5, 0.5, 0.0683], ["N", 0.6667, 0.8333, 0.0683], ["N", 0.5, 0.0, 0.0683], ["N", 0.6667, 0.3333, 0.0683], ["N", 0.8333, 0.6667, 0.0683], ["N", 0.8333, 0.1667, 0.0683], ["Ga", 0.0, 0.5, 0.1095], ["Ga", 0.1667, 0.8333, 0.1095], ["Ga", 0.0, 0.0, 0.1095], ["Ga", 0.1667, 0.3333, 0.1095], ["Ga", 0.3333, 0.6667, 0.1095], ["Ga", 0.3333, 0.1667, 0.1095], ["Ga", 0.5, 0.5, 0.1095], ["Ga", 0.6667, 0.8333, 0.1095], ["Ga", 0.5, 0.0, 0.1095], ["Ga", 0.6667, 0.3333, 0.1095], ["Ga", 0.8333, 0.6667, 0.1095], ["Ga", 0.8333, 0.1667, 0.1095], ["N", 0.1667, 0.6667, 0.123], ["N", 0.3333, 1.0, 0.123], ["N", 0.1667, 0.1667, 0.123], ["N", 0.3333, 0.5, 0.123], ["N", 0.5, 0.8333, 0.123], ["N", 0.5, 0.3333, 0.123], ["N", 0.6667, 0.6667, 0.123], ["N", 0.8333, 1.0, 0.123], ["N", 0.6667, 0.1667, 0.123], ["N", 0.8333, 0.5, 0.123], ["N", 0.0, 0.8333, 0.123], ["N", 1.0, 0.3333, 0.123], ["Ga", 0.1667, 0.6667, 0.1643], ["Ga", 0.3333, 1.0, 0.1643], ["Ga", 0.1667, 0.1667, 0.1643], ["Ga", 0.3333, 0.5, 0.1643], ["Ga", 0.5, 0.8333, 0.1643], ["Ga", 0.5, 0.3333, 0.1643], ["Ga", 0.6667, 0.6667, 0.1643], ["Ga", 0.8333, 1.0, 0.1643], ["Ga", 0.6667, 0.1667, 0.1643], ["Ga", 0.8333, 0.5, 0.1643], ["Ga", 0.0, 0.8333, 0.1643], ["Ga", 1.0, 0.3333, 0.1643], ["N", 0.0, 0.5, 0.1778], ["N", 0.1667, 0.8333, 0.1778], ["N", 0.0, 0.0, 0.1778], ["N", 0.1667, 0.3333, 0.1778], ["N", 0.3333, 0.6667, 0.1778], ["N", 0.3333, 0.1667, 0.1778], ["N", 0.5, 0.5, 0.1778], ["N", 0.6667, 0.8333, 0.1778], ["N", 0.5, 0.0, 0.1778], ["N", 0.6667, 0.3333, 0.1778], ["N", 0.8333, 0.6667, 0.1778], ["N", 0.8333, 0.1667, 0.1778], ["Ga", 0.0, 0.5, 0.219], ["Ga", 0.1667, 0.8333, 0.219], ["Ga", 0.0, 0.0, 0.219], ["Ga", 0.1667, 0.3333, 0.219], ["Ga", 0.3333, 0.6667, 0.219], ["Ga", 0.3333, 0.1667, 0.219], ["Ga", 0.5, 0.5, 0.219], ["Ga", 0.6667, 0.8333, 0.219], ["Ga", 0.5, 0.0, 0.219], ["Ga", 0.6667, 0.3333, 0.219], ["Ga", 0.8333, 0.6667, 0.219], ["Ga", 0.8333, 0.1667, 0.219], ["N", 0.1667, 0.6667, 0.2325], ["N", 0.3333, 1.0, 0.2325], ["N", 0.1667, 0.1667, 0.2325], ["N", 0.3333, 0.5, 0.2325], ["N", 0.5, 0.8333, 0.2325], ["N", 0.5, 0.3333, 0.2325], ["N", 0.6667, 0.6667, 0.2325], ["N", 0.8333, 1.0, 0.2325], ["N", 0.6667, 0.1667, 0.2325], ["N", 0.8333, 0.5, 0.2325], ["N", 0.0, 0.8333, 0.2325], ["N", 1.0, 0.3333, 0.2325], ["H", 0.3333, 1.0, 0.254], ["H", 0.1667, 0.1667, 0.254], ["H", 0.3333, 0.5, 0.254], ["H", 0.5, 0.8333, 0.254], ["H", 0.6667, 0.6667, 0.254], ["H", 0.6667, 0.1667, 0.254], ["H", 0.8333, 0.5, 0.254], ["H", 0.0, 0.8333, 0.254], ["H", 1.0, 0.3333, 0.254], ["O", 0.2378, 0.2331, 0.8991], ["O", 0.5776, 0.1756, 0.8397], ["O", 0.1545, 0.821, 0.8932], ["Si", 0.8637, 0.4607, 0.7246], ["Si", 0.1769, 0.5135, 0.9499], ["Si", 0.8687, 0.065, 0.8552], ["Si", 0.1468, 0.5075, 0.8832], ["O", 0.5457, 0.4845, 0.9649], ["O", 0.3152, 0.5438, 0.6604], ["O", 0.433, 0.1305, 0.7159], ["Si", 0.4644, 0.8454, 0.7862], ["Si", 0.1977, 0.9203, 0.9211], ["O", 0.0271, 0.7051, 0.7849], ["Er", 0.3314, 0.2787, 0.8071], ["O", 0.5808, 0.4633, 0.6325], ["O", 0.2661, 0.7708, 0.6766], ["O", 0.2013, 0.1957, 0.843], ["Si", 0.3191, 0.8554, 0.6488], ["Si", 0.68, 0.8183, 0.6852], ["N", 0.5562, 0.6757, 0.6236], ["O", 0.1497, 0.494, 0.7655], ["O", 0.2782, 0.4452, 0.8086], ["N", 0.5446, 0.8573, 0.7569], ["N", 0.9877, 0.1507, 0.8794], ["O", 0.3487, 0.0927, 0.8088], ["Si", 0.1715, 0.1964, 0.7497], ["O", 0.63, 0.2941, 0.9616], ["O", 0.4443, 0.258, 0.8687], ["O", 0.4998, 0.3346, 0.9187], ["O", 0.088, 0.2673, 0.7364], ["O", 0.8075, 0.9747, 0.6765], ["O", 0.2212, 0.6565, 0.8683], ["Si", 0.0277, 0.7585, 0.7103], ["O", 0.181, 0.8571, 0.6336], ["Er", 0.0385, 0.1198, 0.9251], ["Si", 0.6238, 0.1032, 0.6417], ["O", 0.4323, 0.8327, 0.916], ["O", 0.8428, 0.7376, 0.9601], ["O", 0.0849, 0.9656, 0.9266], ["O", 0.6751, 0.1182, 0.6739], ["N", 0.5571, 0.3952, 0.7835], ["O", 0.3581, 0.7529, 0.6278], ["Si", 0.0037, 0.6179, 0.8142], ["Si", 0.7558, 0.2842, 0.9436], ["O", 0.8214, 0.5166, 0.7525], ["Si", 0.4387, 0.6823, 0.6478], ["N", 0.227, 0.8483, 0.9515], ["O", 0.9234, 0.3611, 0.7349], ["O", 0.9453, 0.0134, 0.9654], ["Si", 0.8255, 0.3689, 0.8958], ["Si", 0.3722, 0.8316, 0.9466], ["Er", 0.6472, 0.9617, 0.9082], ["O", 0.9388, 0.7735, 0.7373], ["O", 0.0129, 0.465, 0.6337], ["O", 0.7721, 0.0846, 0.7218], ["O", 0.8182, 0.2043, 0.6286], ["O", 0.6675, 0.8359, 0.9636], ["N", 0.6614, 0.8034, 0.7199], ["O", 0.5273, 0.4051, 0.7242], ["O", 0.947, 0.2606, 0.6767], ["Si", 0.6716, 0.6329, 0.6407], ["Si", 0.7219, 0.9462, 0.7431], ["O", 0.7313, 0.2023, 0.9118], ["O", 0.5025, 0.9593, 0.9634], ["Si", 0.5005, 0.3346, 0.9522], ["N", 0.9941, 0.5931, 0.7066], ["O", 0.5135, 0.3022, 0.6755], ["O", 0.3557, 0.2081, 0.9637], ["Si", 0.1962, 0.788, 0.8624], ["O", 0.3385, 0.9206, 0.8502], ["Si", 0.5933, 0.3178, 0.853], ["Si", 0.2656, 0.0367, 0.7091], ["Si", 0.1008, 0.9273, 0.6561], ["Si", 0.5516, 0.2921, 0.7078], ["O", 0.8212, 0.6899, 0.6268], ["O", 0.0861, 0.2714, 0.629], ["O", 0.3229, 0.6656, 0.9617], ["O", 0.9069, 0.0664, 0.8231], ["O", 0.2326, 0.0399, 0.6753], ["O", 0.8373, 0.4346, 0.9273], ["Si", 0.2154, 0.5353, 0.7973], ["Si", 0.8163, 0.8635, 0.9512], ["O", 0.9505, 0.248, 0.7838], ["Si", 0.4936, 0.4346, 0.7558], ["O", 0.1053, 0.1318, 0.7812], ["O", 0.3431, 0.0641, 0.9106], ["O", 0.5062, 0.9711, 0.8066], ["O", 0.6144, 0.2485, 0.6289], ["Si", 0.5027, 0.7056, 0.7368], ["O", 0.6897, 0.6843, 0.6728], ["O", 0.046, 0.5161, 0.9633], ["O", 0.7126, 0.9822, 0.8656], ["O", 0.9744, 0.4215, 0.8818], ["O", 0.1836, 0.5233, 0.9166], ["O", 0.7733, 0.6594, 0.7883], ["O", 0.3593, 0.6408, 0.7205], ["O", 0.0636, 0.7292, 0.8407], ["Si", 0.5042, 0.2982, 0.6427], ["O", 0.4466, 0.0128, 0.6475], ["O", 0.1772, 0.3714, 0.9602], ["O", 0.2037, 0.4137, 0.8696], ["O", 0.6134, 0.9904, 0.6181], ["O", 0.506, 0.5867, 0.7562], ["O", 0.3249, 0.3166, 0.7595], ["O", 0.3358, 0.7038, 0.7954], ["Si", 0.3771, 0.2149, 0.8992], ["O", 0.0351, 0.9815, 0.633], ["Si", 0.9382, 0.0938, 0.7885], ["Si", 0.4332, 0.0411, 0.8265], ["Si", 0.8068, 0.1146, 0.6886], ["O", 0.6062, 0.4464, 0.8345], ["O", 0.0908, 0.536, 0.8157], ["Si", 0.6935, 0.5005, 0.8033], ["Si", 0.0233, 0.3426, 0.7561], ["O", 0.8229, 0.2154, 0.9628], ["O", 0.7161, 0.3443, 0.7095], ["O", 0.8168, 0.926, 0.92], ["O", 0.5404, 0.8038, 0.6695], ["O", 0.837, 0.5003, 0.8151], ["O", 0.1914, 0.8752, 0.7188], ["O", 0.1834, 0.101, 0.7261], ["Er", 0.1912, 0.5729, 0.6941], ["Si", 0.8919, 0.6751, 0.7653], ["N", 0.8297, 0.9697, 0.7683], ["Si", 0.9743, 0.3065, 0.6429], ["Si", 0.1583, 0.2497, 0.869], ["O", 0.7236, 0.3822, 0.8747], ["O", 0.9995, 0.8161, 0.6797], ["O", 0.3554, 0.2143, 0.6283]]}, "definitions": "The barrier for holes is the channel's valence edge less the insulator's, and that for electrons is the insulator's conduction edge less the channel's. By our own rule, the glass's valence edge passes over one filled level for every 20 anions, which in oxides usually puts it 0.2 to 0.7 eV under the highest, and with nitrogen can put it further. Its conduction edge passes over up to as many empty levels that are spread over fewer than ten atoms.", "run_times": ["r²SCAN and HSE06 on the channel's crystal in our DFT code (4 atoms): 11 s on 16 vCPUs (Intel Xeon).", "melt, quench and vibrations of the glass with PET-MAD, 6 runs (114 atoms): 1,240 to 2,476 s each on 4 vCPUs (AMD EPYC, Intel Xeon).", "r²SCAN relaxation of the glass in our DFT code, 6 runs (114 atoms): 163 to 349 s each on 16 vCPUs (AMD EPYC, Intel Xeon).", "levels of the glass in our DFT code, once with HSE06 and twice with dielectric-dependent PBE0, 6 runs (114 atoms): 225 to 334 s each on 16 vCPUs (AMD EPYC, Intel Xeon).", "melt and quench of the insulator on the channel with PET-MAD, 10 runs (297 atoms): 1,537 to 3,090 s each on 16 vCPUs (AMD EPYC).", "r²SCAN relaxation of the stack in our DFT code, 10 runs (387 atoms): 338 to 2,160 s each on 16 vCPUs (AMD EPYC, Intel Xeon)."]}